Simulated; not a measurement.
{"film": "amorphous SiO₂ with one OH group to six Si", "guest": "Be", "charge": "0", "method": "Plane-wave PAW DFT in our DFT code, at Γ, in fixed periodic cells with one added atom of the guest. Many starts were proposed by a learned potential, and r²SCAN found every structure here, with a cutoff of 330 eV, coarse grids and a held total spin. Energies are single points at those structures, with a free spin and the program's search for lower electronic states, in r²SCAN, r²SCAN+rVV10 and PBEsol at 570 eV, and in HSE06 and DD-PBE0 at 510 eV. (The cutoffs are smooth, and the program's warnings quote their upper ends, 10% higher.) Another method may prefer another site, spin or path than r²SCAN's. DD-PBE0 is PBE0 with 1/ε∞ of exact exchange, here 0.47. A full shell with a wide gap was tested for a magnetic state only in r²SCAN. There is no spin–orbit coupling, and no thermal or zero-point term. A cell's highest filled and lowest empty Kohn–Sham levels are given where they lie at the guest, shifted for its images, which can put them outside the gap.", "cells": "The film is modelled by 5 periodic cells, with no surface, which were chosen from 12 for a low energy and a wide gap. Each was built from chosen groups, with no dangling bond, by Wooten, Winer and Weaire's bond switching on our own rough springs, at a chosen 2.15 g/cm³, so its chemistry is assumed, and a deposited film has more defects. The learned potential PET-MAD-S 1.6 then relaxed each, with or without a brief anneal, and kept whichever of 60 or more local disturbances lowered it, and r²SCAN+rVV10 relaxed it to zero stress. This record uses 3 of them.", "check_against_measurements": "This film and charge haven't been checked. In the method's main check, which it missed, singly charged ions' barriers in SiO₂ and As₂Se₃ were about a quarter too low. Six looser comparisons were from 56% too low to 31% too high, and four disputed or doubtful measurements were missed by factors of 2 to 9.", "known_errors": "Cells' barriers scatter by a median 21% of their mean. A missed chain leaves a barrier too high, and a missed site too low. Searched twice as hard from another seed, 11 barriers under 2.8 eV moved by a mean of 7% (37% at worst). Higher ones are usually too high: 11 moved by a mean of 12% (39% at worst), mostly downwards. The RPA, at r²SCAN's structures, differed from 113 full shells' barriers by a mean of 4%, and VASP's r²SCAN from 14 barriers by 1%. In cells four times as large, 9 barriers at charge +1 moved by a mean of 1.4%, and 3 other saddles weren't found again. Real films have rarer and deeper traps, and other defects, than a few small cells do.", "film_alone": {"atoms_in_a_cell": {"Si": 36, "O": 75, "H": 6}, "density_g_per_cm3": 2.2, "r²SCAN_permittivity_at_Γ_as_a_median_of_three_cells": {"static": 3.94, "optical": 2.13}, "gap_at_Γ_eV": {"r²SCAN": 6.36, "r²SCAN+rVV10": 6.23, "PBEsol": 5.64, "HSE06": 7.5, "DD-PBE0": 10.59}}, "definitions": "A cell's barrier is the highest top on the lowest chain of hops found that takes the guest from its lowest site to a site at least 10 Å away, and counts from the lowest site. The search, in r²SCAN, pulled the guest from the low sites in many directions, ran elastic bands between some of them, converged the saddles that mattered, and relaxed to both sides of each. The other methods were run only at the first site and r²SCAN's one or two highest tops, so they can miss their own highest. It's that atom's own barrier, with no field and no other defect. The charge is the whole cell's, and the barrier has no correction for its images. The film's strain energy is that of its atoms as they stand, with the guest taken away, over the untouched film. Its lasting change compares the last site with the first, each emptied and relaxed. Two of the film's atoms count as bonded up to 0.33 Å over their covalent radii's sum, unless both are Si, Ge, B or P and they share two or more N, O or C neighbours. A bond is listed as broken or made only if their distance also changes by over 0.5 Å, and a metal's contacts with metals, Si or Ge aren't listed.", "this_charge's_mean_energy_over_the_stablest_at_mid-gap_eV": {"r²SCAN": 0.0, "HSE06": 0.0}, "methods_spread_percent_of_r²SCAN's": 16, "methods_agree_on_the_cells'_order": true, "rates": {"about": "log₁₀ of the rate a second of such a move, from each method's mean barrier, with an assumed prefactor of 10¹³ a second, no field, and the film and the charge unchanged. An error of 0.2 eV is 1.5 powers of ten at 400 °C.", "100 °C": {"r²SCAN": -39.4, "r²SCAN+rVV10": -39.3, "PBEsol": -34.1, "HSE06": -39.1, "DD-PBE0": -42.8, "r²SCAN's_slowest_and_fastest_cells": [-49.4, -24.6]}, "400 °C": {"r²SCAN": -16.0, "r²SCAN+rVV10": -16.0, "PBEsol": -13.1, "HSE06": -15.9, "DD-PBE0": -17.9, "r²SCAN's_slowest_and_fastest_cells": [-21.6, -7.8]}}, "by_cell": {"cell 1": {"search": "8 paths that a learned potential proposed, 380 pulls (132 of them drawing together atoms of the film that had lost a bond) and 8 bands met 256 sites and 44 converged saddles, in 22,440 force calls, of which the last 7,893 gained little or nothing.", "r²SCAN": {"lowest_site": {"film's_bonds_changed": {"broken": {"O–H": 2}, "made": {"H–H": 1}}, "neighbours_Å": "O 1.46, O 1.47, O 1.68", "guest's_Bader_charge_e": 1.76, "cell's_moment_μB": 0, "highest_filled_level": {"over_the_film's_valence_edge_eV": 0.29, "share_on_the_guest": 0.02}, "film's_strain_energy_eV": 7.3, "atoms_within_3.6_Å_of_the_guest_xyz": "O 1.39 0.32 -0.32; O -1.01 -0.80 -0.71; O -0.45 0.48 1.54; Si -2.19 -1.65 -0.09; Si 0.48 1.71 2.21; H -0.60 0.68 -2.70; Si 2.93 0.05 -0.31; Si -1.74 -0.14 2.40; O 0.77 2.75 1.04; O -2.35 -1.31 1.51; O -3.12 1.30 0.22; H -0.25 1.11 -3.20; O 1.74 0.99 2.83"}, "highest_top": {"distance_from_the_lowest_site_Å": 9.2, "film's_bonds_changed_since_then": {"broken": {"Si–O": 1, "H–H": 1}, "made": {"Si–H": 1, "Si–O": 1, "O–H": 1}}, "neighbours_Å": "O 1.42, O 1.63, O 2.19", "guest's_Bader_charge_e": 1.77, "cell's_moment_μB": 0, "film's_strain_energy_eV": 9.08, "atoms_within_3.6_Å_of_the_guest_xyz": "O -0.89 0.11 1.11; O 1.59 0.05 -0.37; H -1.43 0.84 1.38; O 0.69 -2.06 0.24; O -0.83 1.63 -1.35; Si 2.04 -1.33 0.64; Si 2.31 0.47 -1.84; O 2.09 -0.72 2.10; Si -0.33 1.22 -2.88; O -0.49 -0.36 -3.20; O 1.29 1.40 -2.71; O -0.68 -3.08 -1.45; Si -1.58 3.08 -0.95"}, "hops": [{"top_eV": 2.71, "top_is": "the highest point of a pull or a band, as no saddle converged", "neighbours_at_the_top_Å": "H 1.37, O 1.78, O 1.83, O 1.92, O 2.07", "next_site_eV": 1.83, "neighbours_there_Å": "H 1.36, O 1.44, O 1.72", "guest_moves_Å": 2.1, "film's_largest_move_Å": 2.4, "lesser_sites_passed": 5}, {"top_eV": 3.01, "top_is": "the highest point of a pull or a band, as no saddle converged", "neighbours_at_the_top_Å": "H 1.46, O 1.47, O 1.51", "next_site_eV": 1.75, "neighbours_there_Å": "O 1.46, O 1.51, O 1.68", "guest_moves_Å": 2.3, "film's_largest_move_Å": 3.3, "lesser_sites_passed": 1}, {"top_eV": 2.85, "neighbours_at_the_top_Å": "O 1.47, O 1.48, O 1.73", "next_site_eV": 1.76, "neighbours_there_Å": "O 1.48, O 1.49, O 1.70", "guest_moves_Å": 0.4, "film's_largest_move_Å": 4.2}, {"top_eV": 3.68, "neighbours_at_the_top_Å": "O 1.45, O 1.50, O 2.12", "next_site_eV": 1.77, "neighbours_there_Å": "O 1.47, O 1.47, O 1.70", "guest_moves_Å": 1.4, "film's_largest_move_Å": 2.2, "lesser_sites_passed": 5}, {"top_eV": 3.7, "top_is": "the highest point of a pull or a band, as no saddle converged", "neighbours_at_the_top_Å": "O 1.41, O 1.60, O 2.18", "next_site_eV": 2.1, "neighbours_there_Å": "O 1.44, O 1.58, O 1.62", "guest_moves_Å": 1.6, "film's_largest_move_Å": 4.4, "lesser_sites_passed": 5}, {"top_eV": 4.25, "neighbours_at_the_top_Å": "O 1.42, O 1.63, O 2.19", "next_site_eV": 3.68, "neighbours_there_Å": "O 1.43, O 1.63, O 1.68", "guest_moves_Å": 3.8, "film's_largest_move_Å": 4.1, "lesser_sites_passed": 2}], "film's_bonds_changed_at_the_end": {"broken": {"Si–O": 1, "H–H": 1}, "made": {"Si–H": 1, "Si–O": 1, "O–H": 1}}, "lasting_change_in_the_film_eV": -2.9}}, "cell 2": {"search": "9 paths that a learned potential proposed, 502 pulls (134 of them drawing together atoms of the film that had lost a bond) and 26 bands met 417 sites and 55 converged saddles, in 32,631 force calls, of which the last 1,220 gained little or nothing.", "r²SCAN": {"lowest_site": {"film's_bonds_changed": {"broken": {"Si–O": 1, "O–H": 2}, "made": {"Si–O": 1, "H–H": 1}}, "neighbours_Å": "O 1.47, O 1.51, O 2.00", "guest's_Bader_charge_e": 1.77, "cell's_moment_μB": 0, "film's_strain_energy_eV": 6.64, "atoms_within_3.6_Å_of_the_guest_xyz": "O 0.41 1.27 -0.62; O 0.12 -1.33 0.71; O -1.89 -0.56 -0.36; Si -1.40 -1.86 0.56; Si 0.48 2.34 -1.83; Si -2.47 -0.13 -1.81; O -1.39 -0.56 -2.92; O 1.13 -1.07 -2.99; O 1.38 0.38 3.11; O -2.58 1.46 -1.82; O -2.25 -1.90 1.91; O 0.34 1.48 -3.22; Si 0.00 -0.06 -3.56"}, "highest_top": {"distance_from_the_lowest_site_Å": 4.2, "film's_bonds_changed_since_then": {"broken": {"Si–O": 1, "H–H": 1}, "made": {"Si–H": 1, "O–H": 1}}, "neighbours_Å": "O 1.43, H 1.56, O 1.63", "guest's_Bader_charge_e": 1.76, "cell's_moment_μB": 0, "film's_strain_energy_eV": 8.7, "atoms_within_3.6_Å_of_the_guest_xyz": "O -0.72 0.18 1.22; H 1.49 -0.22 0.41; O 0.06 -0.53 -1.54; O 0.05 1.94 -1.24; Si 0.61 0.85 -2.31; Si -1.28 -1.75 -1.53; O -2.40 -0.58 -1.34; O -1.02 -2.72 -0.36; Si -1.95 -0.16 2.19; Si 2.76 0.11 1.10; O 2.21 0.87 -2.22; Si -3.40 0.12 -0.28; O -3.25 -0.40 1.25; O 2.60 1.50 1.85; O -3.14 1.71 -0.31"}, "hops": [{"top_eV": 1.79, "neighbours_at_the_top_Å": "H 1.45, O 1.54, H 1.60, O 1.78", "next_site_eV": 0.83, "neighbours_there_Å": "H 1.36, O 1.48, O 1.72", "guest_moves_Å": 1.9, "film's_largest_move_Å": 5.7, "lesser_sites_passed": 3}, {"top_eV": 1.87, "top_is": "the highest point of a pull or a band, as no saddle converged", "neighbours_at_the_top_Å": "H 1.33, O 1.54, O 1.68", "next_site_eV": 0.71, "neighbours_there_Å": "H 1.36, O 1.47, O 1.70", "guest_moves_Å": 3.6, "film's_largest_move_Å": 3.7, "lesser_sites_passed": 3}, {"top_eV": 2.54, "top_is": "the highest point of a pull or a band, as no saddle converged", "neighbours_at_the_top_Å": "H 1.36, O 1.68, O 1.69, O 1.71", "next_site_eV": 0.71, "neighbours_there_Å": "H 1.37, O 1.47, O 1.69", "guest_moves_Å": 0.0, "film's_largest_move_Å": 1.6, "lesser_sites_passed": 1}, {"top_eV": 2.78, "neighbours_at_the_top_Å": "O 1.43, H 1.56, O 1.63", "next_site_eV": 0.35, "neighbours_there_Å": "O 1.48, O 1.48, O 1.77", "guest_moves_Å": 5.0, "film's_largest_move_Å": 5.2, "lesser_sites_passed": 6}, {"top_eV": 1.76, "top_is": "the highest point of a pull or a band, as no saddle converged", "neighbours_at_the_top_Å": "O 1.46, O 1.50", "next_site_eV": 0.27, "neighbours_there_Å": "O 1.48, O 1.50, O 1.78", "guest_moves_Å": 2.0, "film's_largest_move_Å": 1.4}, {"top_eV": 2.55, "neighbours_at_the_top_Å": "H 1.39, O 1.45, O 1.65", "next_site_eV": 0.83, "neighbours_there_Å": "H 1.36, O 1.48, O 1.72", "guest_moves_Å": 4.9, "film's_largest_move_Å": 4.4, "lesser_sites_passed": 6}], "film's_bonds_changed_at_the_end": {"broken": {"H–H": 1}, "made": {"O–H": 1}}, "lasting_change_in_the_film_eV": -6.47}}, "cell 3": {"search": "272 pulls (64 of them drawing together atoms of the film that had lost a bond) and 16 bands met 234 sites and 22 converged saddles, in 18,556 force calls, of which the last 8,420 gained little or nothing.", "r²SCAN": {"lowest_site": {"film's_bonds_changed": {"broken": {"Si–O": 1, "O–H": 2}, "made": {"Si–O": 1, "H–H": 1}}, "neighbours_Å": "O 1.47, O 1.51, O 1.71", "guest's_Bader_charge_e": 1.77, "cell's_moment_μB": 0, "highest_filled_level": {"over_the_film's_valence_edge_eV": 0.46, "share_on_the_guest": 0.02}, "film's_strain_energy_eV": 7.28, "atoms_within_3.6_Å_of_the_guest_xyz": "O 0.32 0.76 -1.22; O -0.30 -1.48 0.03; O 0.59 0.40 1.55; H 0.79 1.32 1.80; Si 1.02 -2.35 -0.01; Si 1.43 -0.88 2.31; O 2.08 -1.68 1.08; Si 0.82 0.74 -2.72; O -2.06 2.34 0.45; O 1.78 -2.37 -1.43; O 0.29 3.34 0.71; O 0.37 -1.82 3.04"}, "highest_top": {"distance_from_the_lowest_site_Å": 8.4, "film's_bonds_changed_since_then": {"broken": {"O–H": 1, "H–H": 1}, "made": {"O–H": 2}}, "neighbours_Å": "H 1.31, O 1.53", "guest's_Bader_charge_e": 1.73, "cell's_moment_μB": 0, "film's_strain_energy_eV": 7.1, "atoms_within_3.6_Å_of_the_guest_xyz": "H -0.17 0.12 -1.29; O 0.22 -0.31 1.48; O 2.26 -0.60 -0.93; O -2.05 -1.56 0.10; O 1.05 -2.46 0.28; Si 0.52 -2.01 1.73; Si 0.23 0.88 2.79; O -2.64 0.65 -1.13; Si 1.88 -2.17 -1.10; O 0.20 2.30 2.13; Si -3.14 -0.86 -0.90; O -0.89 2.19 -2.53; O 0.95 -2.39 -2.40; O -0.85 -2.78 2.00; O 1.44 2.83 -1.59"}, "hops": [{"top_eV": 2.7, "top_is": "the highest point of a pull or a band, as no saddle converged", "neighbours_at_the_top_Å": "O 1.49, O 1.57, O 1.67", "next_site_eV": 0.0, "neighbours_there_Å": "O 1.47, O 1.51, O 1.71", "guest_moves_Å": 0.0, "film's_largest_move_Å": 0.8}, {"top_eV": 3.02, "top_is": "the highest point of a pull or a band, as no saddle converged", "neighbours_at_the_top_Å": "O 1.52, O 1.56, O 1.72, O 2.05", "next_site_eV": 0.22, "neighbours_there_Å": "O 1.44, O 1.45, H 1.72, H 1.75", "guest_moves_Å": 1.3, "film's_largest_move_Å": 2.3}, {"top_eV": 2.19, "top_is": "the highest point of a pull or a band, as no saddle converged", "neighbours_at_the_top_Å": "O 1.47, H 1.75, O 1.86, O 1.96", "next_site_eV": 0.48, "neighbours_there_Å": "O 1.48, O 1.49, H 1.79, O 2.11", "guest_moves_Å": 1.0, "film's_largest_move_Å": 1.1}, {"top_eV": 1.77, "neighbours_at_the_top_Å": "H 1.45, O 1.48, H 1.62, O 1.83", "next_site_eV": 1.11, "neighbours_there_Å": "H 1.37, O 1.47, O 1.71", "guest_moves_Å": 0.8, "film's_largest_move_Å": 1.9}, {"top_eV": 2.16, "neighbours_at_the_top_Å": "H 1.34, O 1.57, O 1.59, H 1.62", "next_site_eV": 1.28, "neighbours_there_Å": "H 1.36, O 1.48, O 1.71", "guest_moves_Å": 0.5, "film's_largest_move_Å": 2.9}, {"top_eV": 4.62, "neighbours_at_the_top_Å": "H 1.31, O 1.53", "next_site_eV": 3.85, "neighbours_there_Å": "H 1.34, O 1.73, O 1.73, O 1.84", "guest_moves_Å": 7.3, "film's_largest_move_Å": 5.3, "lesser_sites_passed": 9}], "film's_bonds_changed_at_the_end": {"broken": {"H–H": 1}, "made": {"O–H": 1}}, "lasting_change_in_the_film_eV": -2.04}}}, "doubts": ["Some of these results are doubtful; see the notes after them."], "notes_on_the_results": {"doubts": ["The search in cell 2 was still finding lower chains or sites near its end."]}, "run_times": ["further relaxations at one charge, in r²SCAN at the searches' cutoff, in our DFT code, 3 runs (118 atoms): 49 to 107 s each on one H100.", "a stretch of the search for hops, in r²SCAN at the searches' cutoff, in our DFT code, 6 runs (118 atoms): 324 to 2,843 s each on one H100.", "searches for saddles and their ends with a learned potential, and not DFT, 6 runs (118 atoms): 315 to 819 s each on one shared H100.", "saddles from proposed paths, in r²SCAN at the searches' cutoff, in our DFT code, 2 runs (118 atoms): 232 to 261 s each on one H100.", "single points in r²SCAN, with the search for lower states, in our DFT code, 12 runs (117 to 118 atoms): 170 to 943 s each on 8 vCPUs (AMD EPYC 9755).", "single points in r²SCAN, then r²SCAN+rVV10, then PBEsol, with the search for lower states, in our DFT code, 6 runs (118 atoms): 92 to 238 s each on 8 vCPUs (AMD EPYC 9755).", "single points in HSE06, then DD-PBE0, with the search for lower states, in our DFT code, 6 runs (118 atoms): 14 to 25 s each on one H100.", "relaxations of the film with the guest taken out, in r²SCAN at the searches' cutoff, in our DFT code, 3 runs (117 atoms): 742 to 800 s each on 4 vCPUs (AMD EPYC 9755).", "bands that could complete a lower chain, in r²SCAN at the searches' cutoff, in our DFT code (118 atoms): 68 s on one H100."]}